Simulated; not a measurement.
{"material": "amorphous Zn₅₇Zr₂₇W₁₀Ga₆ oxide", "family": "amorphous oxide semiconductors", "design": {"base": "Zn", "second": "Ga", "second_percent": 6, "third": "W", "third_percent": 10, "fourth": "Zr", "fourth_percent": 27}, "nominal_atomic_percent": {"Ga": 2.4, "O": 60.0, "W": 4.0, "Zn": 22.8, "Zr": 10.8}, "method": "The learned potential PET-MAD-S 1.6 cooled 6 melts of about 100 atoms (starting temperature 3300 to 4000 K) at 72 to 88 K/ps, with its pressure corrected to DFT's, to 45% of their starting temperature, and then to 300 K in a few ps. r²SCAN+rVV10 then relaxed each glass's atoms and volume at 0 K. Springs kept the hot anions from pairing. So fast a quench leaves more disorder than a real glass has, and the composition may really crystallise or unmix. VASP then calculated the cells in r²SCAN+rVV10 at one k-point, without spin. A cell counts as relaxed if no force is over 0.15 eV/Å. A learned potential proposes how the ions follow a strain or a field, and directions in which it slides are pinned. That can leave one cell's modulus a fifth too high. The moduli are Voigt's averages, an upper bound. Neighbours are counted within 1.32 times the cation's usual distance to its three nearest anions, and their means are over the cations. The mean bond length averages each kind of bond's median. The formation energy is from the elements' crystals and molecules, whose runs had their own cutoff and k-meshes, with no correction. The electrons' responses are plain r²SCAN's. The spectrum is of independent electrons on a finer mesh, with the empty bands raised by HSE06's shift. Tauc's line is fitted where α is 30,000 to 200,000 per cm, and no gap is given where it ends well below the cells' lowest transitions. The index is at 633 nm, from ε∞ in a finite field, with that spectrum's dispersion.", "check_against_measurements": {"summary": "Against measurements on dense films and bulk glasses of oxides and oxynitrides, this method's mean error, and its root-mean-square error in a change, were: density 1% low and 5% (45 cases); Young's modulus 18% low and 21% (29 cases); index 1% high and 3% (34 cases); dielectric constant κ 3% low and 37% (76 cases); Tauc gap 13% low and 23% (31 cases, and 1 with no value). Over amorphous materials of all sorts, they were 1% high and 2% for 50 bond lengths, and 1% high and 13% for 53 coordination numbers. No formation energy or thermal conductivity was compared.", "properties": {"density": {"bar": "met", "least_change_taken_as_resolved": "12%"}, "Young's modulus": {"bar": "missed, with an error in a change of 21% (23% among films), against a bar of 11% and 64% for predicting no change", "least_change_taken_as_resolved": "26%"}, "refractive index": {"bar": "missed, with an error in a change of 4.1% among films, against a bar of 3.5% and 19% for predicting no change", "least_change_taken_as_resolved": "7%"}, "dielectric constant κ": {"bar": "missed, with an error in a change of 37% (45% among films), against a bar of 15% and 90% for predicting no change", "least_change_taken_as_resolved": "57%"}, "mean bond length": {"bar": "missed, with an error in a change of 2.7% among films, against a bar of 2% and 22% for predicting no change", "least_change_taken_as_resolved": "4%"}, "mean coordination number": {"bar": "missed, with an error in a change of 13% (15% among films), against a bar of 10% and 69% for predicting no change", "least_change_taken_as_resolved": "17%"}}}, "density_g_per_cm3": {"mean": 5.781, "standard_error": 0.043, "cells": 6}, "youngs_modulus_gpa": {"mean": 101.14, "standard_error": 2.98, "cells": 6}, "refractive_index": {"mean": 2.067, "standard_error": 0.01, "cells": 4}, "static_dielectric_constant": {"mean": 17.533, "standard_error": 1.017, "cells": 4}, "mean_coordination": {"mean": 5.062, "standard_error": 0.04, "cells": 6}, "mean_bond_length_angstrom": {"mean": 2.021, "standard_error": 0.005, "cells": 6}, "formation_energy_ev_per_atom": {"mean": -2.367, "standard_error": 0.006, "cells": 6}, "reuss_lower_bound_on_youngs_modulus_gpa": 94.754, "neighbours": {"Ga": {"O": {"number": 4.643, "median_distance_angstrom": 1.903}}, "O": {"Ga": {"number": 0.181, "median_distance_angstrom": 1.903}, "W": {"number": 0.364, "median_distance_angstrom": 1.876}, "Zn": {"number": 1.692, "median_distance_angstrom": 1.995}, "Zr": {"number": 1.139, "median_distance_angstrom": 2.125}}, "W": {"O": {"number": 5.458, "median_distance_angstrom": 1.876}}, "Zn": {"O": {"number": 4.445, "median_distance_angstrom": 1.995}}, "Zr": {"O": {"number": 6.308, "median_distance_angstrom": 2.125}}}, "notes_on_the_results": {"remarks": ["HSE06's highest filled and lowest empty levels at Γ, which may be a defect's, lie 4.02, 4.11, 4.07, 4.21 eV apart in the cells. It puts the six levels on each side of the gap 1.17 eV further apart, on average, than r²SCAN does.", "No Tauc gap is given, since the fitted line ends below the cells' lowest transitions.", "The cells' own indices are 2.077, 2.088, 2.060, 2.043, and those cells' mean density is 5.785 g/cm³."]}, "run_times": ["melt and quench on the learned potential PET-MAD-S 1.6 (with VASP's single points, to correct its pressure), 6 runs (100 atoms): 2,185 to 4,380 s each on 16 vCPUs (AMD EPYC, Intel Xeon).", "r²SCAN+rVV10 relaxation in VASP, 6 runs (100 atoms): 610 to 4,135 s each on 16 vCPUs (AMD EPYC, Intel Xeon).", "r²SCAN response to a field in VASP, 4 runs (100 atoms): 3,077 to 3,407 s each on 16 vCPUs (AMD EPYC).", "r²SCAN+rVV10 force constants in VASP, 4 runs (100 atoms): 1,329 to 1,534 s each on 16 vCPUs (AMD EPYC).", "r²SCAN+rVV10 elastic constants in VASP, 6 runs (100 atoms): 1,579 to 2,533 s each on 16 vCPUs (AMD EPYC, Intel Xeon).", "HSE06 levels in VASP, 4 runs (100 atoms): 243 to 505 s each on 16 vCPUs (AMD EPYC, Intel Xeon).", "r²SCAN optical spectrum in VASP, 4 runs (100 atoms): 1,428 to 1,781 s each on 16 vCPUs (AMD EPYC)."]}